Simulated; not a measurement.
{"material": "amorphous SiO₂/largely crystalline HfO₂ with an oxide layer of U, at 3.6×10¹⁴ cations/cm²", "family": "thinner and thicker dipole layers between amorphous silica and largely crystalline hafnia", "design": {"dopant": "U", "codopant": null, "share": 50, "cations": 4}, "added_cations_1e14_per_cm2": {"U": 3.63}, "method": "Learned potentials made this structure. NEP89 quenched the two films, and PET-MAD relaxed them, and then, with every mass set to 25 u, melted the middle of the stack at 5000 K, held it at 3200 K for 4.5 ps, cooled it to 1400 K in 9 ps and then to 100 K, and relaxed it. r²SCAN at 500 eV (PAW, Γ point, dipole correction) then relaxed it for up to 12 steps, towards 0.12 eV/Å. Atoms tagged 0 stayed where the potentials put them, and those tagged 2 moved as one body. The undoped stacks' and crystalline oxides' values were calculated beforehand in the DFT code, with the same PAW files. A threshold shift is the vacuum step of a blank, which is the same stack with a layer of HfO₂, less this stack's. The blank's layer has as many cations as this one. What HSE06 adds to the blank is taken from a blank with eight. No cell was tested for whether bonds still join the silica to the hafnia.", "check_against_measurements": "At this dose the method failed its check. With La, Al and Y, mean shifts from the blank were 0.165 V off, where predicting no shift gives 0.166, though the three came out in the measured order. From the stack with no layer, which wasn't the check's zero, they were 0.05 V off. The measured values were interpolated or scaled from other doses, and the other elements and quantities are unchecked at this one. No measured shift was compared for U.", "limits": "There is no silicon channel, gate metal or fixed charge, and the layer was put at the interface by hand. The potentials have no explicit long-range electrostatics. PET-MAD's energies favour large dipoles more than r²SCAN's do, so it probably exaggerates differences between layers. The slab's free faces can set its gap. The melt's height is fixed by an assumed volume for each oxide, which the added thickness mostly repeats.", "note": "This is one small glass. Its step scatters from glass to glass by 0.6 to 1.2 V, depending on the layer, so only the mean of many is a prediction. A state's shares are as the DFT code divides it among the atoms, and another division would give other shares.", "zero_of_the_shifts": "The blank only adds HfO₂ to HfO₂, which should shift nothing, yet its vacuum step lies 0.21 ± 0.05 V from that of the stack with no layer, for an unknown cause. So the zero of these shifts is unsure by about that much, and those from the blank were mostly more negative than the measured ones.", "threshold_shift_of_all_cells_V": {"mean": -0.295, "standard_error": 0.068, "cells": 122, "mean_from_the_stack_with_no_layer": -0.094}, "r2SCAN": {"vacuum_step_hafnia_less_silica_eV": -0.919, "slab_gap_eV": 1.636, "highest_filled_state_shares": {"Si": 0.0, "O": 0.95, "Hf": 0.05, "U": 0.0}, "lowest_empty_state_shares": {"Si": 0.0, "O": 0.1, "Hf": 0.0, "U": 0.9}, "threshold_shift_V": 0.253, "largest_force_left_eV_per_angstrom": 0.998, "dopants": {"U": {"effective_coordination_number": 4.08, "oxygen_bond_angstrom": 1.977, "share_of_its_oxygens_on_Si": 0.4, "share_of_its_oxygens_on_Hf": 0.27}}, "Si_O_Si_bridges": 43, "oxygens_on_one_Si": 10, "O_O_bonds": 0}, "structure_from_the_learned_potentials": {"cell_angstrom": [10.5, 10.5, 28.0], "elements": "Si O Si O O O O O O Si O O Si O O O Si O O O Si O O O Si O O O O O Si O Si Si Si Si Si Si O O O O O Si Si O O O Si O O Si O Si Si O O Si O Si O O O O Si O O O O O Si O O O O Hf O O O O Hf O O Hf O Hf Hf O O O O O Hf O Hf O Hf O Hf Hf Hf O Hf O Hf O Hf O Hf O O Hf O O Hf O Hf O O O O O O Hf Hf Hf Hf O O O O Hf O O O O O O O O O Hf O O O O O O U O O O O U O O O O U U", "tags": "1101011001111011100000001111101011110001110010010010100110011011100100011222211212221212111121121112121222112221121122111211122112222222111122121111111111111111", "positions_angstrom": [[5.878, 2.498, 14.545], [8.912, 4.4, 14.473], [9.562, 9.841, 6.401], [7.552, 0.265, 12.553], [8.583, 8.67, 5.793], [1.88, 0.116, 11.79], [7.779, 10.009, 15.255], [3.155, 3.699, 7.956], [9.185, 4.072, 5.696], [4.835, 6.363, 10.758], [2.642, 8.336, 10.232], [5.789, 0.911, 14.32], [7.421, 7.841, 9.661], [2.905, 9.26, 7.689], [3.331, 0.467, 9.656], [6.177, 3.244, 10.212], [2.488, 9.636, 9.201], [1.441, 1.63, 7.392], [7.373, 2.01, 5.876], [2.531, 6.176, 7.406], [7.741, 3.559, 6.327], [5.068, 5.57, 7.686], [2.299, 7.861, 5.465], [6.284, 1.317, 8.147], [0.566, 10.027, 11.002], [1.349, 3.299, 9.712], [1.081, 5.055, 14.754], [5.03, 5.046, 11.642], [7.656, 9.306, 10.339], [8.574, 0.166, 7.418], [6.881, 10.275, 13.952], [7.752, 3.458, 7.983], [3.297, 0.821, 11.262], [7.05, 2.418, 9.114], [6.221, 3.978, 11.688], [8.156, 0.185, 11.059], [7.122, 0.737, 6.891], [2.515, 6.272, 5.788], [0.587, 4.054, 7.411], [0.332, 8.462, 11.366], [5.984, 3.13, 13.038], [3.69, 5.826, 9.74], [2.121, 0.061, 5.488], [1.067, 1.28, 5.823], [8.838, 5.695, 11.356], [4.037, 5.784, 5.311], [10.129, 0.573, 5.488], [9.738, 4.521, 10.675], [3.575, 5.255, 8.24], [0.416, 9.106, 6.913], [8.55, 6.818, 10.203], [7.108, 8.424, 6.492], [4.416, 2.854, 15.274], [5.492, 5.781, 6.125], [1.964, 9.177, 6.362], [6.031, 7.082, 9.985], [3.408, 2.287, 11.875], [1.657, 3.068, 8.128], [7.347, 8.009, 8.051], [0.841, 4.454, 10.762], [1.264, 6.036, 10.546], [6.373, 9.893, 6.332], [2.166, 7.338, 12.765], [2.34, 9.118, 17.25], [1.596, 7.46, 11.22], [0.985, 2.749, 5.114], [1.237, 5.369, 5.24], [7.935, 1.476, 10.099], [6.233, 7.219, 5.859], [6.572, 4.59, 5.799], [0.334, 4.105, 5.811], [6.043, 8.911, 13.673], [0.679, 1.506, 19.26], [2.417, 8.143, 21.066], [0.654, 3.21, 22.881], [4.166, 7.03, 21.353], [5.912, 5.623, 20.867], [7.466, 9.547, 18.635], [4.138, 9.51, 19.04], [7.67, 0.403, 22.818], [5.815, 0.247, 18.719], [4.162, 3.214, 22.879], [0.661, 0.401, 22.824], [4.16, 1.779, 21.354], [0.682, 4.218, 19.062], [0.666, 7.027, 21.359], [9.358, 5.312, 18.705], [7.658, 3.212, 22.877], [9.508, 3.825, 17.213], [4.53, 10.412, 11.789], [2.331, 1.41, 17.239], [1.545, 1.915, 14.21], [9.409, 4.362, 22.454], [9.489, 1.338, 17.248], [6.002, 5.709, 18.746], [2.405, 0.366, 20.869], [9.31, 10.497, 18.737], [2.439, 6.594, 17.125], [7.82, 2.603, 17.308], [2.408, 4.362, 22.454], [2.348, 0.064, 18.768], [5.91, 2.894, 21.059], [0.599, 8.003, 17.533], [4.159, 5.653, 22.82], [0.656, 1.776, 21.352], [4.173, 8.462, 22.881], [7.394, 8.655, 16.69], [0.725, 6.76, 19.184], [5.911, 4.363, 22.448], [7.666, 8.462, 22.879], [5.917, 8.146, 21.058], [4.141, 8.147, 17.505], [7.403, 4.289, 18.397], [9.409, 5.622, 20.873], [2.428, 5.318, 18.707], [7.936, 7.253, 15.263], [9.419, 9.615, 22.45], [9.42, 8.144, 21.066], [9.763, 6.377, 17.1], [7.703, 1.517, 19.192], [0.594, 9.484, 19.018], [0.671, 8.459, 22.886], [3.87, 7.636, 15.204], [3.976, 2.657, 17.367], [0.651, 2.709, 17.659], [7.662, 1.778, 21.348], [5.919, 9.612, 22.449], [7.767, 6.658, 19.268], [5.937, 7.034, 17.249], [5.914, 0.37, 20.867], [7.657, 5.655, 22.826], [7.666, 7.029, 21.353], [4.163, 0.403, 22.822], [2.407, 2.89, 21.069], [9.415, 0.369, 20.863], [2.403, 5.618, 20.871], [4.036, 1.566, 19.195], [5.534, 9.56, 16.957], [4.105, 6.802, 19.178], [3.216, 10.085, 14.262], [0.66, 5.651, 22.831], [2.418, 9.612, 22.454], [5.847, 1.792, 17.411], [9.408, 2.897, 21.061], [9.494, 6.371, 12.671], [2.276, 3.911, 17.123], [9.742, 0.309, 11.334], [4.374, 4.347, 18.455], [2.608, 3.244, 13.695], [0.932, 10.082, 9.412], [7.094, 2.939, 15.484], [0.62, 7.582, 15.316], [4.556, 7.498, 11.917], [2.343, 6.491, 14.876], [1.352, 4.04, 12.222], [7.53, 4.886, 11.823], [3.521, 4.941, 13.85], [9.381, 9.003, 17.236], [9.434, 6.076, 14.831], [4.029, 8.936, 13.16]]}, "structure_after_r2SCAN": {"cell_angstrom": [10.5, 10.5, 28.0], "elements": "Si O Si O O O O O O Si O O Si O O O Si O O O Si O O O Si O O O O O Si O Si Si Si Si Si Si O O O O O Si Si O O O Si O O Si O Si Si O O Si O Si O O O O Si O O O O O Si O O O O Hf O O O O Hf O O Hf O Hf Hf O O O O O Hf O Hf O Hf O Hf Hf Hf O Hf O Hf O Hf O Hf O O Hf O O Hf O Hf O O O O O O Hf Hf Hf Hf O O O O Hf O O O O O O O O O Hf O O O O O O U O O O O U O O O O U U", "tags": "1101011001111011100000001111101011110001110010010010100110011011100100011222211212221212111121121112121222112221121122111211122112222222111122121111111111111111", "positions_angstrom": [[5.593, 2.341, 14.257], [9.037, 3.269, 13.794], [9.562, 9.841, 6.401], [7.521, 0.115, 12.512], [8.583, 8.67, 5.793], [1.694, -0.163, 11.793], [7.63, 9.482, 15.061], [3.155, 3.699, 7.956], [9.185, 4.072, 5.696], [4.716, 6.428, 10.762], [2.442, 8.226, 10.056], [5.86, 0.757, 14.283], [7.282, 7.856, 9.663], [2.905, 9.26, 7.689], [3.216, 0.412, 9.745], [6.018, 3.367, 10.036], [2.394, 9.618, 9.166], [1.441, 1.63, 7.392], [7.373, 2.01, 5.876], [2.531, 6.176, 7.406], [7.741, 3.559, 6.327], [5.068, 5.57, 7.686], [2.299, 7.861, 5.465], [6.284, 1.317, 8.147], [0.391, 9.911, 10.869], [1.29, 3.225, 9.698], [0.564, 4.621, 14.652], [5.085, 5.174, 11.682], [7.587, 9.34, 10.238], [8.574, 0.166, 7.418], [6.789, 10.019, 13.816], [7.752, 3.458, 7.983], [3.06, 0.69, 11.351], [6.986, 2.46, 9.087], [6.07, 3.925, 11.572], [8.058, 0.19, 11.008], [7.122, 0.737, 6.891], [2.515, 6.272, 5.788], [0.587, 4.054, 7.411], [0.06, 8.326, 11.03], [5.696, 2.866, 12.72], [3.642, 5.754, 9.756], [2.121, 0.061, 5.488], [1.067, 1.28, 5.823], [8.698, 5.545, 11.363], [4.037, 5.784, 5.311], [10.129, 0.573, 5.488], [9.562, 4.51, 10.45], [3.575, 5.255, 8.24], [0.416, 9.106, 6.913], [8.245, 6.744, 10.363], [7.108, 8.424, 6.492], [4.085, 2.535, 14.892], [5.492, 5.781, 6.125], [1.964, 9.177, 6.362], [5.808, 7.275, 9.958], [2.937, 2.126, 12.039], [1.657, 3.068, 8.128], [7.347, 8.009, 8.051], [0.641, 4.328, 10.707], [1.194, 5.869, 10.586], [6.373, 9.893, 6.332], [1.849, 7.456, 12.61], [2.034, 8.61, 16.892], [1.396, 7.399, 11.041], [0.985, 2.749, 5.114], [1.237, 5.369, 5.24], [7.767, 1.563, 10.193], [6.233, 7.219, 5.859], [6.572, 4.59, 5.799], [0.334, 4.105, 5.811], [5.872, 8.733, 13.44], [0.328, 0.983, 18.727], [2.104, 7.602, 20.591], [0.341, 2.669, 22.406], [3.852, 6.489, 20.877], [5.598, 5.082, 20.392], [7.156, 9.028, 18.211], [3.87, 8.995, 18.577], [7.357, -0.138, 22.343], [5.515, -0.281, 18.244], [3.848, 2.673, 22.404], [0.347, -0.14, 22.348], [3.846, 1.238, 20.879], [0.356, 3.661, 18.454], [0.352, 6.486, 20.884], [9.08, 4.815, 18.233], [7.344, 2.672, 22.402], [9.13, 3.382, 16.584], [4.33, 10.408, 11.946], [2.058, 0.903, 16.823], [0.862, 1.773, 14.568], [9.095, 3.822, 21.979], [9.123, 0.876, 16.773], [5.687, 5.171, 18.299], [2.091, -0.174, 20.394], [9.026, 10.009, 18.285], [2.077, 6.1, 16.667], [7.467, 2.125, 16.908], [2.094, 3.821, 21.979], [2.046, -0.45, 18.331], [5.596, 2.353, 20.584], [0.292, 7.504, 17.175], [3.845, 5.113, 22.345], [0.342, 1.235, 20.877], [3.859, 7.921, 22.406], [7.129, 8.038, 16.352], [0.391, 6.183, 18.744], [5.598, 3.823, 21.973], [7.352, 7.922, 22.404], [5.603, 7.606, 20.582], [3.835, 7.63, 17.049], [7.142, 3.756, 18.043], [9.096, 5.082, 20.398], [2.106, 4.787, 18.21], [7.646, 6.388, 14.932], [9.106, 9.074, 21.975], [9.106, 7.603, 20.59], [9.486, 5.855, 16.609], [7.386, 1.006, 18.718], [0.289, 8.967, 18.636], [0.357, 7.918, 22.411], [3.483, 7.357, 14.833], [3.679, 2.149, 16.953], [0.334, 2.149, 17.045], [7.348, 1.238, 20.873], [5.605, 9.071, 21.974], [7.456, 6.162, 18.754], [5.615, 6.475, 16.786], [5.6, -0.171, 20.392], [7.344, 5.114, 22.351], [7.352, 6.489, 20.878], [3.849, -0.138, 22.347], [2.094, 2.35, 20.594], [9.101, -0.172, 20.387], [2.089, 5.077, 20.396], [3.77, 1.037, 18.735], [5.285, 9.008, 16.494], [3.787, 6.262, 18.696], [3.057, 10.086, 14.362], [0.346, 5.11, 22.356], [2.104, 9.071, 21.979], [5.566, 1.31, 16.913], [9.095, 2.356, 20.586], [9.393, 5.962, 12.754], [2.011, 3.39, 16.573], [9.652, 0.309, 11.216], [4.05, 3.817, 18.035], [1.987, 2.982, 13.77], [0.849, 10.118, 9.324], [6.7, 3.101, 15.194], [0.423, 7.486, 15.004], [4.188, 7.476, 11.864], [1.725, 6.259, 14.449], [0.904, 3.76, 12.192], [7.49, 4.601, 11.928], [2.939, 4.767, 13.737], [9.074, 8.453, 16.901], [8.674, 4.832, 14.596], [3.801, 8.866, 13.26]]}, "run_times": ["melt and quench of 2 cells with the learned potential PET-MAD, 64 runs (160 atoms): 1,976 to 4,891 s each on 4 vCPUs (AMD EPYC, Intel Xeon).", "r²SCAN relaxation, 128 runs (160 atoms): 357 to 4,882 s each on 16 vCPUs (AMD EPYC, Intel Xeon).", "HSE06 single point, 4 runs (160 atoms): 571 to 777 s each on 16 vCPUs (AMD EPYC)."]}